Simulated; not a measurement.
{"formula": "Na4CdU3N8", "space_group": "R-3m", "property": "spin–orbit splittings at the band edges", "method": {"name": "r²SCAN with spin–orbit coupling", "program": "dft", "known_error": "In our tests on 11 semiconductors with no atom heavier than tellurium, r²SCAN's split-off energies were typically 5% under the measured ones (in Carrier and Wei, arXiv:cond-mat/0403409), while its gaps are usually too narrow, and its spin splittings have had only one test against measurement (Sakano et al., arXiv:1205.3005)."}, "notes": ["The bands, and so the gap, were made self-consistent with spin–orbit coupling, with no atom moved.", "The crystal has an inversion, which with time reversal keeps every level twofold, so no band's spins are split.", "Coordinates of k are in the reciprocal axes of the conventional cell.", "The remaining notes are on the crystal's structure and ground state.", "One of its competing phases is an azide, and r²SCAN makes azides too stable beside N₂. So an azide can seem stable though the real one would release energy by giving off N₂.", "In our tests against measurement, r²SCAN bound U₂N₃ too strongly, by 0.12 to 0.15 eV per atom, though it had UN's formation energy right.", "With spin–orbit coupling a gap in r²SCAN is usually too narrow, so it needn't be nearer the real one than the gap without."], "values": {"r²SCAN_gap_without_the_coupling_eV": 1.1, "r²SCAN_gap_with_the_coupling_eV": 0.89, "valence_top_at": "zone-boundary point k = (0, 0.5, 1)", "conduction_bottom_at": "zone-boundary point k = (0, 0, 1.5)", "valence_spin_splitting_meV": 0, "valence_spin_splitting_coefficient_α_eV_Å": 0, "conduction_spin_splitting_meV": 0, "conduction_spin_splitting_coefficient_α_eV_Å": 0}, "structure": {"cell": {"a": 6.901, "c": 16.82}, "sites": [["Na", "3a", 0, 0, 0], ["Na", "9e", 0.5, 0, 0], ["Cd", "3b", 0, 0, 0.5], ["U", "9d", 0.5, 0, 0.5], ["N", "6c", 0, 0, 0.23], ["N", "18h", 0.1482, 0.8518, 0.1037]], "relaxed_in": "r²SCAN", "starting_structure": "a calculated one from the Alexandria database"}, "ground_state": {"method": "r²SCAN", "program": "dft", "energy_above_hull_meV_per_atom": 27, "magnetic_order": "none"}, "notes_on_the_results": {"notes": ["Without the coupling, neither edge is a threefold level that lies clear of the other bands, so no split-off energy is given.", "The remaining notes are on the crystal's structure and ground state.", "At its size, the gap in r²SCAN is typically 20 to 40% too narrow, by our tests, and can be under half the real one."]}, "run_times": {"this_property": ["r²SCAN+SOC single point with band energies (16 atoms, 50 k-points, with a search for the band edges over many further k-points): 20 s on 16 vCPUs (Intel Xeon)."]}}